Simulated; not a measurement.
{"formula": "HfNi6Ge4", "space_group": "P-6m2", "property": "orbital make-up of the electronic states", "method": {"name": "r²SCAN, with Löwdin's projections of the states", "program": "our DFT code", "known_error": "In our tests on 61 crystals, our DFT code and VASP agreed within 0.05 eV on a centre and 1 point on a share nine times in ten, but another choice of orbitals often changes a share by 10 to 60% of itself, and typically moves a centre by 0.1 eV, or by 0.3 for an early metal's d and 0.7 for a metal's p."}, "notes": ["Our DFT code projects the states on free atoms' orbitals, made orthogonal by Löwdin's method, and our own script averages over energy, so counts and shares are approximate.", "A shell's centre is the mean energy of the middle 80% of its filled states, over all its element's atoms, and its marks are the means around their 10% and 90% points. Its count includes its share of the bonds, so a formally empty shell has one too.", "Energies are from the Fermi level, and states are counted down to −12 eV, or −17 for Hf 5d, Ge 4s and Ge 4p. A shell may have gaps between its marks, so its centre is a mean and needn't be a level. Weight in a distant band can pull a mark far out, and the centre too.", "Densities of states are of both spins, and are converged to about 5%, except beside narrow peaks and in dips. Those at the Fermi level are averaged over about 0.1 eV, so beside a steep edge they take in its tail.", "The rest of the states lies in shells that aren't named, such as most elements' outer s, or in no orbital, as between the atoms. Most metals' empty p shells aren't projected on, so their neighbours' counts and shares take in part of that weight.", "These states are calculated without spin–orbit coupling, which would split Hf 5d."], "values": {"filled_shells": {"Hf 5d": {"electrons_per_atom": 3.1, "centre_eV": -2.99, "lower_mark_eV": -7.9, "upper_mark_eV": -0.3}, "Ni 3d": {"electrons_per_atom": 8.9, "centre_eV": -2.31, "lower_mark_eV": -4.1, "upper_mark_eV": -1.0}, "Ge 4s": {"electrons_per_atom": 1.4, "centre_eV": -9.87, "lower_mark_eV": -11.9, "upper_mark_eV": -5.0}, "Ge 4p": {"electrons_per_atom": 3.1, "centre_eV": -4.42, "lower_mark_eV": -7.3, "upper_mark_eV": -1.5}}, "states_at_the_fermi_level_per_eV_per_atom": 0.63, "mean_states_per_eV_per_atom_in_ranges_from_the_fermi_level": {"−1.5 to 0 eV": 0.74, "−0.3 to 0 eV": 0.51, "0 to 0.3 eV": 0.45, "0 to 1.5 eV": 0.38}, "shares_at_the_fermi_level_percent": {"Ni 3d": 58, "Hf 5d": 18, "Ge 4p": 18, "Ge 4s": 2, "the rest": 4}, "states_at_the_fermi_level_per_eV_per_atom_of_its_element": {"Hf 5d": 1.25, "Ni 3d": 0.68, "Ge 4s": 0.028, "Ge 4p": 0.31}}, "structure": {"cell": {"a": 6.747, "c": 3.617}, "sites": [["Hf", "1a", 0, 0, 0], ["Ni", "3j", 0.5358, 0.4642, 0], ["Ni", "3k", 0.2016, 0.7984, 0.5], ["Ge", "1c", "1/3", "2/3", 0], ["Ge", "3k", 0.8118, 0.1882, 0.5]], "relaxed_in": "r²SCAN", "starting_structure": "a calculated one from the Alexandria database"}, "ground_state": {"method": "r²SCAN", "program": "our DFT code", "energy_above_hull_meV_per_atom": 33, "magnetic_order": "none"}, "notes_on_the_results": {"notes": ["Within 1.5 eV of the Fermi level the density of states, per eV and atom and averaged over about 0.1 eV, is highest (1.75) at the lower end of that range. Within 1.5 eV of the Fermi level it is lowest (0.26) at +0.70 eV."]}, "run_times": {"this_property": ["Our DFT code, r²SCAN single point with density of states (11 atoms, 360 k-points, 2,178-point k-mesh for the density of states): 43 s on 16 vCPUs (AMD EPYC)."]}}